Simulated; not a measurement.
{"formula": "YPt5Al", "space_group": "P4/mmm", "property": "electric field gradients and quadrupole couplings", "method": {"name": "r²SCAN", "program": "dft", "known_error": "These runs use's own PAW data, which differ from the ground state's."}, "notes": ["The gradients are for atoms at rest. Vzz is the tensor's principal value of largest size. A coupling is the size of eQVzz/h, for the isotope's tabulated quadrupole moment Q (Stone, IAEA, INDC(NDS)-0833, 2021). A site's number counts its element's sites in the structure's order.", "Spin–orbit coupling is left out, which can move the gradients at and beside Pt. In our tests it moved some heavy elements' by next to nothing, and Bi's in Bi₂Se₃ by over half."], "caution": "Some of these results are doubtful; see the notes after them.", "structure": {"cell": {"a": 4.027, "c": 7.271}, "sites": [["Y", "1a", 0, 0, 0], ["Pt", "1c", 0.5, 0.5, 0], ["Pt", "4i", 0, 0.5, 0.2932], ["Al", "1d", 0.5, 0.5, 0.5]], "relaxed_in": "r²SCAN", "starting_structure": "a calculated one from the Alexandria database"}, "values": {"sites": {"Y": {"Vzz_1e21_V_per_m2": -2.07, "asymmetry": 0.0}, "Pt1": {"Vzz_1e21_V_per_m2": -22.6, "asymmetry": 0.0, "Vzz_axis": "along c"}, "Pt2": {"Vzz_1e21_V_per_m2": -8.74, "asymmetry": 0.57, "Vzz_axis": "at right angles to c"}, "Al": {"Vzz_1e21_V_per_m2": 0.09, "asymmetry": 0.0, "isotope": "27Al", "quadrupole_coupling_size_MHz": 0.328, "highest_NQR_line_MHz": 0.098}}}, "ground_state": {"method": "r²SCAN", "program": "dft", "energy_above_hull_meV_per_atom": 65, "magnetic_order": "none"}, "notes_on_the_results": {"notes": ["By Löwdin's projections in the DFT code, Pt1's d orbitals hold 9.08 electrons, and dxy + dx²−y² − (dxz + dyz)/2 − dz² is +0.04, with z along the axis of Vzz; Pt2's d orbitals hold 9.05 electrons, and dxy + dx²−y² − (dxz + dyz)/2 − dz² is +0.09, with z along the axis of Vzz. These counts move charge from anions to cations, so they compare only between sites with like neighbours, and to about 0.03 electron. A positive imbalance makes Vzz more positive, but uneven p orbitals, which aren't counted, often outweigh it.", "The gradient at Pt1 and Pt2 is what is left of large parts that cancel.", "At Y and Al, a coarser mesh of k-points may change the gradient by up to a quarter, or by 0.04 × 10²¹ V/m² where it is small.", "We haven't compared a gradient at Pt1 and Pt2 with measurement, so the known error doesn't cover it."]}, "run_times": {"this_property": ["r²SCAN single point with electric field gradients (7 atoms, 3,200 k-points): 90 s on 4 vCPUs (Intel Xeon).", "r²SCAN single point with electric field gradients on a coarser k-mesh as a check (7 atoms, 1,452 k-points): 16 s on 4 vCPUs (Intel Xeon).", "r²SCAN single point (7 atoms, 720 k-points): 25 s on 4 vCPUs (Intel Xeon).", "Together these used 8.7 vCPU-minutes."]}}